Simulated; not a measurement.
{"formula": "La6Ag5Sb", "space_group": "Immm", "property": "Mössbauer parameters", "of": {"nucleus": "121Sb"}, "method": {"name": "r²SCAN", "program": "dft", "known_error": "In our tests its isomer shifts missed 16 measured ones by 0.5 mm/s on average, and its quadrupole couplings missed 83 measured ones of various elements, three of them Sb's, by 10% in the median."}, "notes": ["The parameters are for atoms at rest. Velocities are for the γ ray of 37.13 keV. The coupling is eQVzz, for the ground level's tabulated quadrupole moment Q of −543 mb (Stone, IAEA, INDC(NDS)-0833, 2021).", "The hyperfine field rests on the calculated magnetic order, leaves out its orbital and dipolar parts, and isn't given as a value. At Sb in Pd₂MnSb it was 15% too large (Phys. Rev. C 13, OSTI 7362589).", "The isomer shift is against InSb, from the density at the nucleus by a straight line that is fitted to the measured shifts of 16 sites. In our tests that line put InSb itself at +0.47 mm/s, and not at zero. How well it ranks similar crystals hasn't been tested.", "Spin–orbit coupling is left out, which can move the gradients at and beside Sb. In our tests it moved some heavy elements' by next to nothing, and Bi's in Bi₂Se₃ by over half.", "The gradients are those of the magnetic state, whose order, uneven filling of the orbitals or slight distortion can give a site a gradient or an asymmetry that the structure's symmetry forbids."], "caution": "The crystal's structure or ground state is in some doubt; see the notes after the results.", "values": {"sites": {"Sb": {"isomer_shift_mm_per_s": 1.07, "quadrupole_coupling_mm_per_s": 0.81, "Vzz_1e21_V_per_m2": -1.85, "asymmetry": 0.11, "Vzz_axis": "along a", "contact_hyperfine_field_T": null}}}, "structure": {"cell": {"a": 5.382, "b": 7.73, "c": 16.347}, "sites": [["La", "4g", 0, 0.249, 0], ["La", "8l", 0, 0.2502, 0.3334], ["Ag", "2b", 0, 0.5, 0.5], ["Ag", "4i", 0, 0, 0.1686], ["Ag", "4j", 0.5, 0, 0.3238], ["Sb", "2c", 0.5, 0.5, 0]], "relaxed_in": "r²SCAN", "starting_structure": "a calculated one from the Alexandria database"}, "ground_state": {"method": "r²SCAN", "program": "dft", "energy_above_hull_meV_per_atom": 55, "magnetic_order": "ferromagnetic", "kind_of_order_is_decided_in_this_method": false}, "notes_on_the_results": {"notes": ["At Sb the calculation gives a contact hyperfine field of −0.6 T, counted as positive along the crystal's net spin moment.", "By Löwdin's projections, Sb's valence shell holds 1.52 s and 3.76 p electrons, of which the p orbital along the axis of Vzz holds 1.26 electrons, and the two across it 1.25 each on average. These counts move charge from anions to cations, so they compare only between sites with like neighbours, and to about 0.03 electron. In our tests an imbalance of under 0.2 electron followed the gradient poorly. In a few test crystals an s electron was worth about −19 mm/s of shift, and a p electron +1.", "The remaining notes are on the crystal's structure and ground state.", "The magnetic order is undecided, since the lowest states are too close to rank with confidence. DFT often gives a metal weak moments that the real one lacks, so this one's may not be real."]}, "run_times": {"this_property": ["r²SCAN single point with electric field gradients, 2 runs (12 atoms, spin-polarised): 31 s (243 k-points) and 1.7 min (560 k-points) on 16 vCPUs (AMD EPYC).", "r²SCAN single point (12 atoms, 320 k-points, spin-polarised): 72 s on 16 vCPUs (AMD EPYC).", "Together these used 55 vCPU-minutes."]}}